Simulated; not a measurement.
{"formula": "Ba2MgB6O12", "space_group": "R-3", "property": "point defect", "of": {"defect": "N on O's site", "site": ["O", "18f", 0.0534, 0.2153, 0.4113]}, "method": {"name": "HSE06 supercell at one k-point, with the atoms held where r²SCAN left them after a search in PBEsol, and corrected for its size", "program": "VASP 6.6.1, with our DFT code for the band gap and the permittivities, and pydefect 0.10.1 for the correction"}, "notes": ["Only the nearest neighbours are listed, so longer bonds may be left out.", "The remaining notes are on the crystal's structure and ground state.", "The gap in r²SCAN is typically 20 to 30% too narrow, by our tests."], "caution": "Some of these results are doubtful; see the notes after them.", "values": {"host_band_gap_eV": 7.19, "stable_charges": [1, 0, -1], "transition_levels": [{"charges": "+1/0", "above_valence_band_eV": 0.46, "below_conduction_band_eV": 6.73}, {"charges": "0/-1", "above_valence_band_eV": 2.48, "below_conduction_band_eV": 4.72}]}, "structure": {"cell": {"a": 7.079, "c": 16.611}, "sites": [["Ba", "6c", 0, 0, 0.2114], ["Mg", "3a", 0, 0, 0], ["B", "18f", 0.0563, 0.2245, 0.5885], ["O", "18f", 0.005, 0.7674, 0.0794], ["O", "18f", 0.0534, 0.2153, 0.4113]], "relaxed_in": "r²SCAN", "starting_structure": "a measured one from the Crystallography Open Database"}, "ground_state": {"method": "r²SCAN", "program": "our DFT code", "energy_above_hull_meV_per_atom": 0, "magnetic_order": "none"}, "notes_on_the_results": {"notes": ["Charges from +1 to −1 were calculated, in a supercell of 84 atoms whose images lie 9.9 Å apart. There, at one mean-value k-point, away from Γ, VASP relaxed ten defect structures with PBEsol, and then, with r²SCAN, the best at each charge that the defect held. A relaxation stops, often at its first step in the second functional, once it is predicted to gain under 4 meV more in the first or 8 meV in the second, and that gain is counted. One that runs out of steps may have up to 50 meV left. The size correction (after Kumagai and Oba) uses a static permittivity of 6.5 to 7.8 by axis. Of two sites it is on the one that is lowest at a charge of −1, by 1.24 eV in PBEsol. Its other charges were started only there, and on another site its levels may differ.", "VASP then ran HSE06 on three of the defect's structures and on the perfect cell, with the atoms held. Those are the states that were stable in r²SCAN or might become so, and the hybrid hasn't tested any other charge. The valence-band top is the perfect cell's highest level, moved by r²SCAN's step from its k-point to the true top, and the gap of 7.2 eV is HSE06's by our DFT code.", "As the Fermi level rises through the gap, the defect's charge goes from +1 to 0, then −1. (+1/0) lies 0.46 eV above the valence-band top and 6.73 eV below the conduction-band bottom. (0/−1) lies 2.48 eV above the valence-band top and 4.72 eV below the conduction-band bottom.", "Counting from the valence-band top, the study from r²SCAN's energies, in the same gap, has (+1/0) at 0.35 eV; (0/−1) at 2.57 eV.", "At a charge of −1, it has 2 B at 1.41 Å, where O had 2 B at 1.40 Å. At a charge of 0, with one unpaired electron and 78% of the atoms' spin on one N, it has 2 B at 1.43 Å, where O had 2 B at 1.40 Å, and lies 0.4 Å off the site. At a charge of +1, it has 2 B at 1.38 to 1.49 Å and 1 O at 1.61 Å, where O had 2 B at 1.40 Å, and lies 0.8 Å off the site.", "At a charge of +1, HSE06 leaves a force of 0.8 eV/Å, net of any in the perfect cell, on an atom, so that state might gain up to some tenths of an eV by relaxing.", "In the study in r²SCAN, the last hole at a charge of +1 is bound hardly more deeply, if at all, than one that traps itself in the perfect crystal, which gains 0.90 eV with its self-interaction avoided. So it may belong or pass to the host, and that charge may not be stable. HSE06 often makes so wide a gap too narrow, by a few tenths of an eV or, in the widest, by over 2 eV, so levels may lie further from one edge or both than is given, and one just inside the true gap may be missed."], "on_the_method": {"known_error": "Only two deep acceptors' levels were checked, which were 0.06 and 0.13 eV deeper than measured."}}, "run_times": {"this_property": ["Our DFT code, r²SCAN single point (21 atoms, 50 k-points): 8 s on 4 vCPUs (AMD EPYC).", "Our DFT code, HSE06 single point with band energies (21 atoms, 3×3×3 k-mesh, bands at 2 k-points): 46 s on 16 vCPUs (AMD EPYC).", "Our DFT code, r²SCAN single point with band energies (21 atoms, 80 k-points, bands at 4 k-points): 15 s on 4 vCPUs (AMD EPYC).", "Our DFT code, r²SCAN DFPT Γ-point phonons, permittivity and Born charges with their ground state (21 atoms, 50 k-points, further k-points of its own for the field's response): 28 s on 16 vCPUs (AMD EPYC).", "pydefect, finite-size charge corrections, 11 runs: 2 to 3 s each on 4 vCPUs, summing to 26 s.", "Its runs, timed or not, include those on the perfect crystal, and the semilocal search for the defect's structures."]}}